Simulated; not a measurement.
{"formula": "MnCoB", "space_group": "Fmmm", "property": "plasma frequency and Fermi velocity", "method": {"name": "r²SCAN", "program": "The DFT code and BoltzTraP2 26.3.1", "known_error": "In our tests on 28 metals, its plasma frequencies missed the measured ones by 13% in the median and were mostly too high, most of all in the magnets Fe and FeSn, at 1.7 and 2.6 times the measured."}, "notes": ["BoltzTraP2 interpolated the bands from 621 irreducible k-points. The sums over the Fermi surface are at 300 K, without spin–orbit coupling. The plasma frequency is Drude's, unscreened. All electrons are taken to have one mean free path λ, which isn't calculated. Correlations that make electrons heavier are left out.", "These are the figures of the magnetic order that is given, and can change much with that order.", "The remaining notes are on the crystal's structure and ground state.", "r²SCAN puts the magnetic metals Cr, Fe and Co too low in energy beside many of their compounds, so one that has been made can seem unstable, most of all where that element is among its competing phases.", "r²SCAN can give a metal moments that are too large, or that the real one lacks, and can choose the wrong order."], "caution": "The crystal's structure or ground state is in some doubt; see the notes after the results.", "structure": {"cell": {"a": 4.197, "b": 7.124, "c": 7.309}, "sites": [["Mn", "8h", 0, 0.163, 0], ["Co", "8i", 0, 0, 0.3352], ["B", "8f", 0.25, 0.25, 0.25]], "relaxed_in": "r²SCAN", "starting_structure": "a calculated one from the Materials Project"}, "values": {"plasma_frequency_eV": 3.11, "rms_fermi_velocity_1e5_m_per_s": 3.11, "resistivity_times_mean_free_path_1e-16_ohm_m2": 16.5, "lowest_plasma_frequency_eV": 2.51, "highest_plasma_frequency_eV": 4.01, "resistivity_times_mean_free_path_along_best_axis_1e-16_ohm_m2": 10.2, "resistivity_times_mean_free_path_along_worst_axis_1e-16_ohm_m2": 24.8, "spin_polarisation_of_current_percent": 62}, "ground_state": {"method": "r²SCAN", "program": "dft", "energy_above_hull_meV_per_atom": 152, "magnetic_order": "ferrimagnetic"}, "notes_on_the_results": {"notes": ["The plasma frequency is 4.01 eV along c, 2.59 along b and 2.51 along a, with a root mean square of 3.11.", "The resistivity times λ is 10.2 × 10⁻¹⁶ Ω m² along c, 23.4 along a and 24.8 along b, with a harmonic mean of 16.5.", "The mean plasma frequency is 2.80 eV for the majority spin and 1.36 eV for the minority spin, which add in squares. In these sums the two spins have 0.26 and 0.08 states per eV and atom, with root-mean-square velocities of 3.22 and 2.76 × 10⁵ m/s. With one relaxation time, the current's spin polarisation is 62%, in favour of the majority spin.", "The remaining notes are on the crystal's structure and ground state.", "The crystal lies 152 meV per atom above another structure of this formula, one from Alexandria in space group Pmma.", "In its magnetic order, a distortion shifts atoms by up to 0.04 Å, which is averaged out in the structure that is given."]}, "run_times": {"this_property": ["r²SCAN single point with band energies, 3 runs (6 atoms, 12×12×12 k-mesh, spin-polarised): from 15 s (bands at 320 k-points) to 25 s (bands at 621 k-points) on 16 vCPUs, summing to 61 s.", "BoltzTraP2, band interpolation and Boltzmann transport, 2 runs (6 atoms, 8 bands): 7 s (216 irreducible k-points) and 8 s (621 irreducible k-points) on 4 vCPUs (AMD EPYC).", "Together these used 17 vCPU-minutes."]}}